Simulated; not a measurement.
{"material": "amorphous Ge₄₄Se₂₈Te₂₈", "nominal_atomic_percent": {"Ge": 44.0, "Se": 28.0, "Te": 28.0}, "how_its_cells_were_made": "A learned potential (a NEP) cooled 6 melts of about 100 atoms (starting temperature 1200 K) at 0.7 K/ps, under 0.3 GPa, and another, PET-MAD, annealed them. VASP, in r²SCAN+rVV10 without spin, then relaxed each glass's atoms and volume at 0 K. The melts were cooled under a load, which was chosen to bring six trial glasses near their measured densities. So fast a quench leaves more disorder than a real glass has, and the composition may really crystallise or unmix.", "cell": "Number 4 of 6. One cell's values scatter about the glass's.", "atoms_in_the_cell": {"Ge": 44, "Se": 28, "Te": 28}, "structure": {"method": "A learned potential's quench, last relaxed in r²SCAN+rVV10 by our DFT code.", "cubic_cell_side_angstrom": 14.31, "positions_angstrom": {"Ge": [[9.65, 7.58, 11.4], [6.54, 7.09, 5.89], [13.01, 2.87, 6.57], [3.78, 6.24, 9.27], [3.31, 0.96, 4.42], [10.87, 5.48, 5.77], [1.33, 11.64, 12.8], [4.72, 14.3, 13.71], [10.82, 13.14, 10.03], [2.64, 8.26, 5.62], [11.36, 8.4, 9.0], [11.22, 0.08, 4.46], [10.22, 10.76, 9.44], [13.61, 3.44, 0.68], [6.19, 9.92, 2.82], [1.14, 13.72, 9.74], [13.95, 7.38, 1.13], [13.77, 9.82, 3.24], [11.62, 10.83, 3.84], [2.32, 10.44, 9.25], [4.0, 8.35, 0.07], [10.22, 1.22, 13.42], [10.75, 10.41, 13.09], [12.33, 13.91, 8.08], [2.2, 1.75, 2.37], [1.85, 1.23, 6.41], [5.97, 1.96, 1.89], [4.65, 11.68, 6.58], [5.92, 13.35, 10.36], [9.78, 2.95, 3.09], [4.92, 6.85, 2.9], [5.7, 7.91, 11.38], [10.78, 7.95, 5.53], [7.8, 6.89, 0.36], [8.62, 5.68, 8.33], [13.49, 2.8, 11.41], [5.13, 1.48, 10.43], [7.79, 0.77, 5.79], [12.18, 6.27, 11.63], [8.15, 11.77, 8.15], [3.7, 3.82, 8.71], [8.03, 13.6, 13.59], [1.55, 7.46, 11.77], [2.18, 12.44, 2.32]], "Se": [[4.91, 9.31, 5.81], [14.06, 0.82, 5.47], [1.25, 11.13, 4.09], [6.01, 12.33, 12.52], [13.9, 1.26, 9.5], [0.38, 2.08, 13.33], [2.77, 13.99, 7.96], [12.38, 4.2, 4.51], [3.13, 11.51, 0.36], [2.78, 9.86, 11.64], [10.15, 8.98, 3.46], [0.82, 14.26, 1.63], [5.82, 7.31, 8.93], [8.89, 0.57, 3.55], [6.41, 13.93, 1.29], [2.4, 13.7, 11.72], [3.79, 8.94, 2.51], [8.81, 10.1, 11.33], [7.15, 7.59, 3.48], [0.78, 3.64, 2.58], [0.04, 11.63, 9.46], [10.25, 7.97, 13.79], [3.82, 6.13, 11.66], [4.02, 13.12, 3.7], [5.17, 6.06, 0.67], [14.07, 7.45, 3.51], [3.88, 2.54, 0.83], [3.0, 2.55, 10.61]], "Te": [[13.07, 8.81, 11.11], [12.15, 5.65, 0.21], [5.57, 2.27, 4.49], [3.64, 5.72, 4.82], [10.68, 1.48, 7.05], [6.07, 2.75, 8.33], [13.48, 9.88, 0.63], [11.71, 1.77, 1.38], [7.27, 12.28, 5.68], [11.35, 5.3, 8.34], [0.1, 5.07, 10.57], [8.37, 4.63, 5.75], [6.54, 1.94, 12.54], [9.09, 11.29, 0.91], [10.97, 12.17, 5.97], [8.32, 14.21, 9.46], [6.79, 9.5, 0.15], [7.53, 5.97, 12.11], [11.51, 12.65, 2.0], [7.82, 3.61, 1.26], [10.92, 3.05, 11.56], [1.77, 6.45, 0.06], [5.7, 11.02, 9.09], [1.77, 7.71, 8.34], [11.74, 13.46, 12.46], [8.69, 8.33, 7.13], [1.75, 3.77, 7.01], [12.86, 8.93, 6.72]]}}, "density": {"method": "The volume that VASP's r²SCAN+rVV10 gave after the learned potential's quench.", "known_error": "It was about 4% under the measured density in 32 chalcogenide glasses and films.", "g_per_cm3": 5.09}, "thermal_conductivity": {"method": "Calculated by the harmonic theory of Allen and Feldman, in r²SCAN+rVV10 without spin, by our plane-wave PAW DFT code. That relaxed the cell's atoms again at its volume, to 0.003 eV/Å, and found its force constants by perturbation theory, at 300 eV and Γ. They were interpolated to 4×4×4 wavevectors. The long-ranged forces of the Born charges are left out in this cell, where the filled and empty levels at that k-point, which may be a defect's, lie within 0.5 eV, and the levels there are smeared by 0.05 eV. A mode's diffusivity sums its couplings to the others by the heat flux, and we gave that sum's delta function a Gaussian's standard deviation of 0.35 meV, which is four spacings of the lower half of the modes. The modes have Bose–Einstein statistics, and the structure is frozen at every temperature. Anharmonicity, the long free paths of sound waves, any electrons' heat and a film's interfaces are left out.", "known_error": "It usually reads low, and it failed its check on changes. For about 35 chalcogenide glasses and films at room temperature, it gave a median of about 0.75 of the measured value, and 0.6 to 1.15 for eight in ten. Most bulk selenides read about 0.7, as did Ge₂Sb₂Te₅, the best-measured film, while one laboratory's films and two Te-rich glasses mostly read high. It followed the changes among bulk Ge–Ga–Se glasses, but among like tellurides it did worse than assuming none. Other temperatures are unchecked, and many such glasses soften or crystallise below 600 K.", "at_300_k_w_per_m_k": 0.173, "along_x_y_and_z_at_300_k_w_per_m_k": [0.175, 0.172, 0.171], "by_temperature_w_per_m_k": {"100 K": 0.158, "150 K": 0.167, "200 K": 0.17, "250 K": 0.172, "300 K": 0.173, "400 K": 0.173, "500 K": 0.174, "600 K": 0.174}}, "run_times": ["r²SCAN+rVV10 relaxation, perturbation theory and Allen–Feldman sums in our DFT code (100 atoms): 982 s on 16 vCPUs (AMD EPYC)."]}